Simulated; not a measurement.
{"molecule": "AlH(NHMe)", "what": "The cross section and rate for the ionisation of hydrido(methylamido)aluminium by electrons, with its polarisability, in the gas", "formula": "CH5AlN", "ligands": {"NHMe": "methylamido"}, "about": "Each species is calculated as one molecule in vacuum, in its lowest form found. Molecules are chosen to fill series, and some have never been made.", "series": ["The ions of MH(NHMe), in the gas", "The ions of Al(NHMe)X, in the gas", "The ions of AlHX, in the gas", "The ions of AlHₙ(NHMe), in the gas"], "method": {"structure": "The lowest form found of the neutral, a doublet, from starts that the learned potential OrbMol-v2 proposed. It was relaxed in ωB97X-D3(BJ), in PySCF.", "cross_section": "The binary-encounter-Bethe (BEB) model of Kim and Rudd (Phys. Rev. A 50, 3954), a formula with no fitted constant, on the binding and kinetic energies of Hartree–Fock orbitals from PySCF 2.15.1. Those are in def2-TZVP. The level with the largest share (97%) of the orbital that ωB97X-D3(BJ)'s ion lacks is moved to ωB97M-V's vertical ionisation energy, as is any that lies above that, and the others keep Hartree–Fock's energies, which are often too deep. The rates depend strongly on those levels, so they're rougher than the peak. It's the total over all the ions that a collision gives, but leaves out excitation followed by autoionisation. Orbitals of like energies are listed together. Atoms beyond Ne have that basis uncontracted, and SBKJC core potentials, after Huo and Kim (Chem. Phys. Lett. 319, 576). Ionisation from those cores is left out.", "on_G₀W₀'s_levels": "The same sum, on ωB97X-D3(BJ)'s orbitals in that basis, with their binding energies from PySCF's G₀W₀ (density-fitted, by analytic continuation), and with no level moved. Each estimates a band of the photoelectron spectrum, without spin–orbit coupling, though beyond about 20 eV a real band often breaks up into satellites. Levels that DFT puts deeper than 40 eV only keep DFT's energies, and are marked so. A level's make-up is Löwdin's, in the free atoms' orbitals. Each spin has levels of its own, which only roughly stand for the ion's multiplets.", "dipole_and_polarisability": "ωB97M-V without its VV10 term, in PySCF, with all electrons in x2c-TZVPPall and diffuse functions. The polarisability is the electronic part alone, from the dipole in small static fields."}, "checks_against_measurements": ["On 13 measured peak cross sections of main-group molecules (etchants, CO2 and halides of Si, Ga, Ge and Sn), BEB on Hartree–Fock's levels is off by a mean of 1.54 Å² (20.6%), and it misses the limits that were set beforehand (20% in values, 50% in their differences, and 85% of those with the right sign). Its mean signed error is -9.8%, and its largest is 3.71 Å². Its differences between related molecules are 38% off, and 10 of the 11 that are clearly not zero have the right sign. On those 13, BEB on G₀W₀'s levels is off by 22.7%, and misses the limits too. On 7 more (alcohols, oxides of nitrogen and C2H2), which are too few to judge, the two are off by 12.5% and 20.6%, or 16.1% and 19.5% with a rough value for SiMe4.", "The rates, and the cross sections away from the peak, aren't checked.", "On 240 measured photoelectron bands up to 20 eV, of 50 small closed-shell molecules with no metal (matched in order), G₀W₀ is off by a mean of 0.24 eV (1.6%) and at most 1.0 eV, which passes the limit of 3% that was set beforehand. On 58 measured first bands of closed shells, many with heavy atoms, G₀W₀ is off by a mean of 0.15 eV (1.3%) and at most 0.5 eV, which passes the limit of 3% that was set beforehand. Radicals' aren't checked.", "On 16 measured polarisabilities (of hydrides, halides, three metallocenes and OsO4), ωB97M-V is off by a mean of 0.31 Å³ (3.6%), which passes the limit of 6% that was set beforehand, as do its trends. It had no case like this one, so this counts as unchecked."], "vertical_ionisation_energy_eV": {"ωB97M-V": 7.47, "PBE0-D3(BJ)": 7.69, "r²SCAN-D4": 7.72, "B2GP-PLYP-D3(BJ)": 7.58, "CCSD(T)": 7.59}, "Hartree–Fock_orbitals_[binding_eV,kinetic_eV,electrons]": [[8.1, 11.6, 1, "moved to the ionisation energy"], [10.0, 37.6, 2], [11.9, 17.5, 1], [12.7, 22.8, 1], [13.7, 28.6, 1], [14.0, 24.8, 1], [15.6, 35.5, 2], [15.8, 26.8, 2], [17.6, 29.5, 2], [24.1, 38.1, 2], [31.1, 47.1, 2], [306.0, 436.0, 2], [422.5, 601.9, 2]], "BEB_cross_section_Å²": {"8 eV": 0.12, "10 eV": 0.58, "12 eV": 1.2, "15 eV": 2.31, "20 eV": 4.34, "30 eV": 6.98, "50 eV": 8.83, "70 eV": 9.01, "100 eV": 8.52, "200 eV": 6.5, "500 eV": 3.71, "1000 eV": 2.22}, "its_peak": {"eV": 64, "Å²": 9.03}, "BEB_rate_coefficient_for_Maxwellian_electrons_m³_per_s": {"kT = 2 eV": {"value": 6.9e-16, "with_the_methods'_highest_and_lowest_ionisation_energies": [6e-16, 6.9e-16]}, "kT = 3 eV": {"value": 3.7e-15, "with_the_methods'_highest_and_lowest_ionisation_energies": [3.4e-15, 3.7e-15]}, "kT = 5 eV": {"value": 1.8e-14, "with_the_methods'_highest_and_lowest_ionisation_energies": [1.7e-14, 1.8e-14]}, "kT = 10 eV": {"value": 7.6e-14, "with_the_methods'_highest_and_lowest_ionisation_energies": [7.4e-14, 7.6e-14]}}, "on_G₀W₀'s_levels": {"G₀W₀_levels_[binding_eV,kinetic_eV,electrons,make-up]": [[7.9, 12.5, 1, "53% Al 3p, 29% Al 3s"], [9.3, 38.1, 2, "76% N 2p"], [11.5, 21.4, 1, "49% H 1s"], [12.0, 25.6, 1, "45% H 1s, 26% N 2p"], [13.1, 26.5, 1, "38% H 1s, 31% C 2p"], [13.4, 23.8, 1, "41% H 1s, 31% C 2p"], [14.7, 35.4, 2, "45% N 2p, 28% C 2p"], [14.9, 27.2, 2, "54% C 2p, 29% H 1s"], [16.4, 29.6, 2, "44% N 2p, 25% C 2p"], [21.6, 39.3, 2, "34% H 1s, 31% C 2s"], [26.9, 47.8, 2, "49% N 2s"], [280.0, 435.5, 2, "99% C 1s", "DFT's"], [391.4, 601.4, 2, "100% N 1s", "DFT's"]], "BEB_cross_section_Å²": {"8 eV": 0.0171, "10 eV": 0.5, "12 eV": 1.16, "15 eV": 2.39, "20 eV": 4.67, "30 eV": 7.53, "50 eV": 9.49, "70 eV": 9.66, "100 eV": 9.11, "200 eV": 6.94, "500 eV": 3.95, "1000 eV": 2.36}, "its_peak": {"eV": 64, "Å²": 9.69}, "BEB_rate_coefficient_for_Maxwellian_electrons_m³_per_s": {"kT = 2 eV": 6.1e-16, "kT = 3 eV": 3.7e-15, "kT = 5 eV": 1.9e-14, "kT = 10 eV": 8.1e-14}, "agreement": "Its first level, at 7.91 eV, is 6% above ωB97M-V's vertical ionisation energy. Its peak is 7% above that on Hartree–Fock's levels, and its rate at kT = 3 eV is 2% below theirs."}, "in_ωB97M-V": {"dipole_moment_D": 1.08, "mean_polarisability_Å³": 9.24}, "atoms_in_ωB97X-D3(BJ)_Å": "Al 0.000 0.000 0.000; H -0.775 1.304 0.517; C 2.304 1.585 -0.747; N 1.626 0.298 -0.646; H 2.548 1.841 -1.785; H 3.232 1.609 -0.165; H 1.653 2.372 -0.359; H 2.196 -0.457 -0.998", "run_times": ["ωB97X-D3(BJ) relaxations of a neutral species, with its vibrations, and its single points in four functionals and with spin–orbit coupling, and its ions at that structure, its Hartree–Fock orbitals and its dipole in small fields, in PySCF (8 atoms): 285 s on 4 vCPUs (AMD EPYC).", "ωB97X-D3(BJ) single points of a neutral and its cation, with the neutral's Hartree–Fock orbitals and G0W0 levels, in PySCF (8 atoms): 37 s on 4 vCPUs (Intel Xeon)."]}